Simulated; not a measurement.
{"formula": "V2C", "space_group": "Pbcn", "property": "the elastic constants, and the bulk, shear and Young's moduli, in a hybrid", "method": {"name": "small strains in a hybrid, starting from the crystal as relaxed in r²SCANh", "program": "dft", "run_in": "r²SCANh", "as_run": ["The DFT code strained the relaxed crystal in r²SCANh. Its stresses are corrected for a coarse k-mesh by runs of r²SCAN. r²SCAN has next to no gap there, so that correction is rough. With unscreened exchange a metal's shear constants may be further off."], "in_general": "The crystal is strained slightly along each independent direction, in the hybrid that relaxed it and its own magnetic order. Each cell's atoms are relaxed on a coarse k-mesh, and r²SCAN's change of stress on a fine one corrects for that, except in a magnetic or correlated insulator, or where a strain nearly closes r²SCAN's gap. The moduli are Hill's means at 0 K. The DFT code relaxes the crystal and each strained cell's atoms, and gives the stresses. Our own scripts combine them and fit the constants.", "caveats": ["Those differ slightly, which adds to the error of any difference between the runs, and can by itself fail a check."]}, "caution": "Some of these results are doubtful; see the notes after them.", "values": {"bulk_modulus_in_GPa": 275, "shear_modulus_in_GPa": 135, "Young's_modulus_in_GPa": 348}, "structure": {"cell": {"a": 4.464, "b": 5.766, "c": 4.963}, "sites": [["V", "8d", 0.2385, 0.1155, 0.0752], ["C", "4c", 0, 0.3762, 0.25]], "relaxed_in": "r²SCANh", "starting_structure": "a measured one from the Crystallography Open Database"}, "notes_on_the_results": {"notes": ["The DFT code strained the relaxed crystal in r²SCANh. Its stresses are corrected for a coarse k-mesh by runs of r²SCAN. r²SCAN has next to no gap there, so that correction is rough. With unscreened exchange a metal's shear constants may be further off.", "Elastic constants in GPa (atoms relaxed under strains of about 2%, x along a and y in the plane of a and b): C₁₁ = 484, C₁₂ = 189, C₁₃ = 149, C₂₂ = 415, C₂₃ = 221, C₃₃ = 456, C₄₄ = 139, C₅₅ = 130, C₆₆ = 148.", "A polycrystal, by Hill's mean: bulk modulus 275 GPa, shear modulus 135 GPa, Young's modulus 348 GPa, Poisson's ratio 0.29.", "With 192 k-points on the coarse mesh in place of 108, the bulk and shear moduli are 275 and 133 GPa, and single strains' stiffnesses move by up to 3%.", "Held at the hybrid's lattice and not its own, and with its atoms relaxed, r²SCAN gives a bulk modulus of 275 GPa and a shear modulus of 133 GPa."], "on_the_method": {"caveats": ["With 192 k-points on the coarse mesh in place of 108, the bulk and shear moduli are 275 and 133 GPa, and single strains' stiffnesses move by up to 3%."]}}, "run_times": {"this_calculation": ["r²SCAN relaxation in a fixed cell for the elastic constants, 7 runs (12 atoms, 1,560 k-points): from 75 s (5 steps) to 1.7 min (6 steps) on 16 vCPUs (AMD EPYC), summing to 10 min.", "r²SCANh relaxation in a fixed cell for the elastic constants, 6 runs (12 atoms, 108 k-points): from 3.0 min (4 steps) to 9.4 min (6 steps) on 16 vCPUs, summing to 37 min.", "r²SCAN single point for the elastic constants, 12 runs (12 atoms): from 9 s (108 k-points) to 14 s (192 k-points) on 4 vCPUs (AMD EPYC), summing to 2.3 min.", "r²SCAN single point for the elastic constants, 6 runs (12 atoms, 1,560 k-points): 15 to 23 s each on 16 vCPUs, summing to 1.8 min.", "r²SCANh single point for the elastic constants, 6 runs (12 atoms, 192 k-points): 91 s to 3.4 min each on 16 vCPUs, summing to 14 min.", "Together these used 17 vCPU-hours."]}}